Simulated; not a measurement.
{"step": "Rh(cyclo[CH2CH2CHCHCH2CHCHCH])* → Rh* + cyclo[CH2CH2CHCHCH2CHCHCH]*", "face": "Rh(111)", "about": "Part of a network of reactions for the thermal atomic layer deposition of Rh on itself. The slab was cut from the crystal at rev-vdW-DF2's lattice (a = 3.811 Å), and is 6.6 Å thick, with its lowest 50% of atoms held. In rev-vdW-DF2's tests of this slab with Cl, CO and an adatom, a finer k-mesh than the energies' moved an energy of adsorption by up to 0.01 eV (0.6%), a wider cell (where the site was the same) by 0.04 eV (2.1%), and more held layers by 0.06 eV (3.0%), where the percentages are of those energies' mean size. The clean slab has no moment in rev-vdW-DF2, but r²SCAN+rVV10 has a magnetic state that is 3 meV an atom lower, which isn't used.", "method": "Plane-wave PAW DFT in our DFT code. rev-vdW-DF2 made the structures and vibrations, from starts that learned potentials proposed, and r²SCAN+rVV10, optB88-vdW and RPBE are single points on those structures. optB88-vdW is close kin to rev-vdW-DF2, so their agreement shows little, and RPBE has no dispersion, so it binds large fragments too weakly. A star marks what is adsorbed. Each fragment is alone in its cell on a clean face, where a film that grows is crowded and rough. Energies are electronic, with no zero-point energy unless they say so. The slab is Rh64, with its lowest 32 atoms held, in a cell of 1.01 nm² by 25 Å, with a dipole correction. Its k-mesh is 2×2 shifted for structures and 3×3 shifted for energies, which are extrapolated from a Gaussian smearing of 0.2 eV. Each energy had a search for lower electronic states. rev-vdW-DF2's also tested for a magnet, and the other methods have spin only where it found one. Wavenumbers are with the slab held still, so by the reduced mass the stretch of a bond to one of its atoms is too low, by up to about half where that atom is much the lighter. Reactants and products are each at their lowest found, and apart, from runs that aren't among those timed here. Atoms count as bonded within 1.22 times the sum of their covalent radii plus 0.1 Å, and hollows of different stacking aren't told apart.", "search": "The learned potential PET-MAD began 64 scans, and refined the lowest, which it also tried at 24 other places. Another learned potential climbed from 32 copies of the lowest tops. DFT tried 2 of the lowest paths, and a lower one may exist. Moves between sites and conformers are taken to be faster than the step. One calculator jumped between all these structures, which is the likely cause of any warning on its trajectory's energy.", "known_errors": ["Against 15 barriers of small molecules on Ru, Rh, Ir and NiAl, derived from measurements (three are those of functionals that match molecular beams, one of them RPBE), the mean absolute error was 0.41 eV (46% of the mean size) in rev-vdW-DF2, 0.50 (55%) in r²SCAN+rVV10, 0.35 (39%) in optB88-vdW and 0.16 (18%) in RPBE. On average rev-vdW-DF2 put the 7 from the gas 0.56 eV (77%) too low, the 5 splittings on the surface 0.29 eV (31%) too low and the 3 recombinations 0.28 eV (22%) too high. In rev-vdW-DF2, 29 differences between them of over 0.2 eV (0.87 on average) were 58% off, and 86% had the right sign. So rev-vdW-DF2 missed our pass mark (0.2 eV and 25%, with differences under 50% off and 85% right in sign). RPBE met it. Trends between faces are barely tested. No measured case had a halogen, a precursor or a large ligand, or was on Mo or a silicide.", "In all 26 whole reactions that were checked against tabulated enthalpies (of metal halides, carbonyls and RuO₄), all four methods put the way from the gaseous precursor to the film too far uphill, by a mean 1.6 to 1.9 eV a molecule (47% to 57% of the mean size). Their spread doesn't show this error, and how it's shared among the steps is unknown.", "A random 162 steps were searched again on PET-MAD alone, about three times as hard and from another seed. In rev-vdW-DF2 its top was over 0.1 eV lower (about 14% of a typical barrier) in 24, and that much higher in 11. Only 10 of the lower ones were converged saddles that lead to the products, and those were at most 0.5 eV lower.", "As a test of the program alone, VASP made r²SCAN+rVV10 single points on the same structures for 1099 steps of smaller fragments without spin. Its barriers differed from our DFT code's by a mean 0.004 eV (0.6% of their mean size), and by at most 0.03."], "outcome": "The top is a saddle that was converged on DFT's forces, with a negative curvature along its mode. DFT relaxations from its two sides gave the structures before and after it. Those could stop at 0.05 eV/Å, so either may be a shelf and no true minimum. It's the highest point of a path of several stages, not all of which DFT followed. The reactants are still whole on both sides of this saddle, so it only changes how they're bound. A further search went on from there towards the products, and its top lies 0.69 eV lower in rev-vdW-DF2.", "top_above_the_reactants_eV": {"rev-vdW-DF2": 1.14, "r²SCAN+rVV10": 1.01, "optB88-vdW": 1.21, "RPBE": 1.96, "range": "0.95 eV, 71% of their mean size (0.20 eV without RPBE)"}, "reaction_energy_eV": {"rev-vdW-DF2": 0.19, "r²SCAN+rVV10": -0.02, "optB88-vdW": 0.3, "RPBE": 1.02, "range": "1.04 eV, 272% of their mean size (0.32 eV without RPBE)", "signs": "too near zero to tell"}, "rates": {"about": "By transition-state theory, at kT/h over the highest in free energy of the top and the two sides, with no tunnelling, diffusion or count of equivalent paths. Where two fragments meet, a constant is per site, and is to be multiplied by both coverages. The adsorbate's atoms vibrate harmonically on a rigid slab, with imaginary modes and those under 50 cm⁻¹ raised to that, which understates the entropy of what is loosely bound.", "°C": [200, 300, 400], "forward": {"rev-vdW-DF2_zero_point_change_to_the_top_eV": -0.18, "rev-vdW-DF2_prefactor_over_the_top_at_300_°C_per_s": "5.1e+11", "log10_rate_constant_per_s": {"rev-vdW-DF2": [1.4, 3.3, 4.5], "r²SCAN+rVV10": [2.8, 4.4, 5.5], "optB88-vdW": [0.6, 2.6, 4.0], "RPBE": [-7.3, -4.0, -1.6], "range": [10.1, 8.4, 7.1], "range_without_RPBE": [2.2, 1.8, 1.5]}}, "backward": {"rev-vdW-DF2_zero_point_change_to_the_top_eV": -0.09, "rev-vdW-DF2_prefactor_over_the_top_at_300_°C_per_s": "3.6e+12", "log10_rate_constant_per_s": {"rev-vdW-DF2": [3.4, 5.0, 6.2], "r²SCAN+rVV10": [2.5, 4.3, 5.6], "optB88-vdW": [3.7, 5.3, 6.4], "RPBE": [3.5, 5.1, 6.3], "range": [1.2, 1.0, 0.8], "range_without_RPBE": [1.2, 1.0, 0.8]}}}, "in_rev-vdW-DF2": {"apart": {"Rh(cyclo[CH2CH2CHCHCH2CHCHCH])*": "Rh to 3 Rh", "Rh*": "Rh to 3 Rh", "cyclo[CH2CH2CHCHCH2CHCHCH]*": "C to 2 Rh; C to 1 Rh (×4)"}, "along_the_path": {"before": {"eV_against_the_top_on_the_structures_mesh": -0.07, "parting_Rh1–C9_Å": 2.04, "bonded": "Rh to 4 Rh; C to 1 Rh (×3)"}, "top": {"eV_against_the_top_on_the_structures_mesh": 0.0, "parting_Rh1–C9_Å": 2.02, "bonded": "Rh to 4 Rh; C to 1 Rh (×3)"}, "after": {"eV_against_the_top_on_the_structures_mesh": -0.73, "parting_Rh1–C9_Å": 2.02, "bonded": "Rh to 4 Rh; C to 2 Rh; H to 1 Rh; C to 1 Rh (×3)"}}, "at_the_top": {"bonds_to_the_slab_Å": {"Rh1–Rh(s)": [2.46, 2.48, 2.81, 3.04], "C2–Rh(s)": [2.27], "C11–Rh(s)": [2.16], "C19–Rh(s)": [2.15]}, "own_bonds_Å": {"C2–C4": 1.4, "C4–C6": 1.51, "Rh1–C9": 2.02, "C6–C9": 1.53, "C9–C11": 1.47, "C11–C13": 1.52, "C13–C16": 1.54, "C2–C19": 1.48, "C16–C19": 1.52}, "bader_charge_e": -0.1, "bader_charges_e": {"Rh1": 0.11, "C2": -0.12, "C4": -0.07, "C6": 0.04, "C9": -0.09, "C11": -0.09, "C13": 0.03, "C16": 0.05, "C19": -0.09}, "work_function_eV": {"clean": 5.43, "with_it": 4.04}, "d_band_centre_of_the_bonded_atoms_when_clean_eV": -1.77, "largest_move_of_a_slab_atom_Å": 0.36, "wavenumbers_cm-1": "114i 65 77 94 155 166 170 199 219 279 300 316 339 363 487 514 543 618 641 662 738 770 797 814 823 869 907 934 942 991 1002 1059 1102 1107 1129 1155 1171 1201 1217 1232 1262 1296 1309 1316 1351 1404 1413 1424 1447 2585 2623 2671 2860 2862 2879 2891 2910 2941 2963 3030", "structure_Å": "Rh1 0.00 0.00 1.99; C2 -3.49 0.54 2.26; H3 -3.96 1.54 2.03; C4 -2.28 0.68 2.96; H5 -1.88 1.70 3.00; C6 -1.71 -0.32 3.93; H7 -0.98 0.18 4.60; H8 -2.47 -0.76 4.60; C9 -0.99 -1.37 3.09; H10 -0.10 -1.84 3.56; C11 -1.78 -2.28 2.25; H12 -1.15 -3.18 2.04; C13 -3.12 -2.80 2.76; H14 -3.51 -3.58 2.04; H15 -2.92 -3.40 3.67; C16 -4.27 -1.83 3.06; H17 -4.22 -1.50 4.11; H18 -5.21 -2.40 2.98; C19 -4.43 -0.59 2.18; H20 -5.46 -0.19 2.30; Rh(s) -1.90 -1.26 0.34; Rh(s) -0.66 1.23 -0.04; Rh(s) 0.78 -1.22 -0.02; Rh(s) 2.03 1.15 0.04; Rh(s) -3.32 1.15 0.07; Rh(s) -4.66 -1.15 0.12"}}, "run_times": ["a search for a fragment's poses with the learned potential PET-MAD (84 atoms): 542 s on 16 vCPUs (AMD EPYC).", "a search for a step's saddles with the learned potential PET-MAD, 2 runs (84 atoms): 694 to 5,636 s each on 16 vCPUs (AMD EPYC).", "rev-vdW-DF2 search for a saddle and its ends in our DFT code, with the learned potential PET-MAD choosing the steps, 2 runs (84 atoms): 344 to 629 s each on 16 vCPUs (AMD EPYC).", "rev-vdW-DF2 relaxation of a slab in our DFT code (64 atoms): 27 s on 16 vCPUs (AMD EPYC).", "rev-vdW-DF2 single point on a slab in our DFT code, with a search for lower electronic states, 3 runs (64 to 84 atoms): 18 to 444 s each on 16 vCPUs (AMD EPYC).", "r²SCAN+rVV10 single point on a slab in our DFT code, with a search for lower electronic states, 2 runs (64 to 84 atoms): 101 to 169 s each on 16 vCPUs (AMD EPYC).", "optB88-vdW single point on a slab in our DFT code, with a search for lower electronic states, 2 runs (64 to 84 atoms): 40 to 59 s each on 16 vCPUs (AMD EPYC).", "RPBE single point on a slab in our DFT code, with a search for lower electronic states, 2 runs (64 to 84 atoms): 29 to 62 s each on 16 vCPUs (AMD EPYC).", "searches for saddles and their ends with a learned potential, and not DFT (84 atoms): 16 s on one shared H100.", "rev-vdW-DF2 force constants of an adsorbate by finite differences in our DFT code, 4 runs (84 atoms): 547 to 679 s each on 16 vCPUs (AMD EPYC)."]}